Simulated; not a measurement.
{"material": "amorphous Ga₄₀Sn₃₆Zn₂₄ oxide", "family": "amorphous oxide semiconductors", "design": {"base": "Ga", "second": "Zn", "second_percent": 24, "third": "Sn", "third_percent": 36, "fourth": null, "fourth_percent": 0}, "nominal_atomic_percent": {"Ga": 15.62, "O": 60.94, "Sn": 14.06, "Zn": 9.38}, "method": "One cell of this glass, which learned potentials quenched from the melt and DFT then relaxed. One cell's values scatter about the glass's. Springs kept the hot anions from pairing. So fast a quench leaves more disorder than a real glass has, and the composition may really crystallise or unmix. VASP then calculated the cells in r²SCAN+rVV10 at one k-point, without spin. A cell counts as relaxed if no force is over 0.15 eV/Å. A learned potential proposes how the ions follow a strain or a field, and directions in which it slides are pinned. That can leave one cell's modulus a fifth too high. The moduli are Voigt's averages, an upper bound. Neighbours are counted within 1.32 times the cation's usual distance to its three nearest anions, and their means are over the cations. The mean bond length averages each kind of bond's median. The formation energy is from the elements' crystals and molecules, whose runs had their own cutoff and k-meshes, with no correction. The electrons' responses are plain r²SCAN's. The spectrum is of independent electrons on a finer mesh, with the empty bands raised by HSE06's shift. Tauc's line is fitted where α is 30,000 to 200,000 per cm, and no gap is given where it ends well below the cells' lowest transitions. The index is at 633 nm, from ε∞ in a finite field, with that spectrum's dispersion.", "check_against_measurements": {"summary": "Against measurements on dense films and bulk glasses of oxides and oxynitrides, this method's mean error, and its root-mean-square error in a change, were: density 1% low and 5% (45 cases); Young's modulus 18% low and 21% (29 cases); index 1% high and 3% (34 cases); dielectric constant κ 3% low and 37% (76 cases); Tauc gap 13% low and 23% (31 cases, and 1 with no value). Over amorphous materials of all sorts, they were 1% high and 2% for 50 bond lengths, and 1% high and 13% for 53 coordination numbers. No formation energy or thermal conductivity was compared.", "properties": {"density": {"bar": "met", "least_change_taken_as_resolved": "12%"}, "Young's modulus": {"bar": "missed, with an error in a change of 21% (23% among films), against a bar of 11% and 64% for predicting no change", "least_change_taken_as_resolved": "26%"}, "refractive index": {"bar": "missed, with an error in a change of 4.1% among films, against a bar of 3.5% and 19% for predicting no change", "least_change_taken_as_resolved": "7%"}, "dielectric constant κ": {"bar": "missed, with an error in a change of 37% (45% among films), against a bar of 15% and 90% for predicting no change", "least_change_taken_as_resolved": "57%"}, "mean bond length": {"bar": "missed, with an error in a change of 2.7% among films, against a bar of 2% and 22% for predicting no change", "least_change_taken_as_resolved": "4%"}, "mean coordination number": {"bar": "missed, with an error in a change of 13% (15% among films), against a bar of 10% and 69% for predicting no change", "least_change_taken_as_resolved": "17%"}}}, "atoms_in_the_cell": {"Ga": 16, "O": 62, "Sn": 14, "Zn": 10}, "density_g_per_cm3": 5.966, "youngs_modulus_gpa": 117.196, "mean_coordination": 4.975, "mean_bond_length_angstrom": 1.996, "formation_energy_ev_per_atom": -1.819, "bulk_modulus_gpa": 108.859, "shear_modulus_gpa": 44.373, "failures": [], "structure_from_the_learned_potential": {"cubic_cell_side_angstrom": 10.782, "positions_angstrom": {"Ga": [[1.081, 1.256, 9.183], [6.721, 3.714, 10.583], [4.725, 10.781, 5.742], [8.817, 1.429, 0.867], [6.588, 3.498, 5.776], [1.035, 10.739, 1.142], [3.58, 7.956, 7.222], [9.712, 7.015, 4.621], [3.522, 9.694, 10.089], [0.87, 6.672, 6.587], [4.575, 2.42, 8.229], [1.682, 2.289, 6.505], [6.268, 10.111, 0.383], [8.978, 10.347, 9.216], [1.045, 8.078, 2.882], [6.76, 8.763, 4.304]], "O": [[10.235, 6.928, 2.843], [1.598, 5.095, 7.346], [2.807, 3.295, 5.437], [7.589, 5.081, 5.749], [9.194, 4.682, 8.228], [3.399, 9.529, 6.146], [4.1, 0.718, 4.129], [10.677, 2.583, 6.259], [5.415, 2.661, 9.842], [3.858, 3.153, 2.304], [10.061, 10.536, 4.618], [5.745, 7.646, 5.406], [9.061, 3.249, 4.345], [5.238, 3.682, 6.946], [4.756, 6.392, 7.549], [7.964, 10.753, 10.769], [0.054, 9.552, 2.069], [8.339, 2.828, 10.533], [6.394, 5.545, 10.612], [2.228, 9.408, 3.597], [8.429, 8.209, 5.101], [4.931, 6.196, 2.089], [2.621, 0.741, 1.823], [2.423, 1.448, 7.928], [5.24, 0.983, 7.195], [8.589, 1.016, 2.677], [8.792, 6.708, 0.265], [0.596, 7.968, 4.998], [1.585, 1.046, 5.035], [1.87, 7.731, 7.847], [1.259, 7.552, 0.997], [4.748, 5.092, 4.604], [6.364, 3.096, 1.507], [0.387, 10.061, 7.08], [4.369, 8.654, 8.809], [9.825, 8.753, 9.559], [7.298, 5.476, 2.781], [10.462, 5.528, 5.404], [1.726, 10.429, 10.088], [7.58, 8.602, 2.563], [8.06, 10.095, 7.671], [10.048, 1.076, 8.959], [0.881, 3.088, 9.757], [4.804, 0.169, 10.356], [1.845, 4.922, 0.72], [3.397, 3.889, 8.474], [6.208, 8.239, 0.117], [0.206, 6.024, 9.712], [3.583, 6.262, 10.043], [2.985, 6.701, 5.775], [4.983, 8.669, 3.354], [9.972, 7.37, 7.225], [6.166, 2.805, 4.156], [2.532, 6.774, 3.073], [10.687, 1.359, 0.789], [0.883, 2.62, 3.09], [7.259, 7.072, 8.397], [6.492, 10.524, 5.004], [9.995, 4.34, 1.432], [7.889, 2.544, 6.686], [3.531, 8.806, 0.962], [5.671, 0.217, 1.959]], "Sn": [[5.507, 4.271, 2.888], [9.303, 4.105, 6.286], [1.912, 4.876, 9.392], [3.62, 4.853, 6.58], [4.22, 6.986, 4.165], [9.191, 6.768, 8.955], [7.09, 6.925, 1.397], [2.762, 2.171, 3.639], [1.402, 9.829, 5.409], [3.872, 10.088, 2.572], [5.453, 6.933, 9.392], [10.296, 1.698, 4.303], [3.09, 6.646, 1.142], [10.638, 6.138, 0.945]], "Zn": [[9.143, 9.808, 2.915], [8.814, 4.34, 2.864], [0.749, 3.18, 1.147], [4.799, 1.872, 0.826], [7.22, 0.795, 6.941], [9.691, 3.089, 9.208], [0.714, 8.944, 8.676], [9.382, 9.272, 6.508], [6.717, 1.106, 3.428], [6.769, 6.582, 6.589]]}}, "structure_relaxed_by_dft": {"cubic_cell_side_angstrom": 10.718, "positions_angstrom": {"Ga": [[1.076, 1.227, 9.096], [6.683, 3.693, 10.507], [4.72, 0.011, 5.721], [8.77, 1.438, 0.836], [6.541, 3.517, 5.771], [1.048, 10.657, 1.114], [3.611, 7.902, 7.15], [9.607, 6.931, 4.593], [3.505, 9.609, 10.0], [0.898, 6.612, 6.524], [4.486, 2.342, 8.215], [1.674, 2.301, 6.46], [6.221, 10.064, 0.351], [8.926, 10.273, 9.139], [1.023, 8.018, 2.901], [6.689, 8.734, 4.291]], "O": [[10.123, 6.887, 2.818], [1.569, 5.001, 7.295], [2.778, 3.303, 5.361], [7.554, 5.09, 5.715], [9.14, 4.686, 8.174], [3.375, 9.491, 6.12], [4.079, 0.727, 4.108], [10.6, 2.547, 6.239], [5.356, 2.642, 9.817], [3.855, 3.148, 2.273], [9.911, 10.436, 4.648], [5.584, 7.731, 5.48], [8.986, 3.217, 4.324], [5.152, 3.576, 6.899], [4.716, 6.315, 7.502], [7.922, 10.685, 10.695], [0.085, 9.534, 2.133], [8.286, 2.8, 10.412], [6.348, 5.518, 10.544], [2.277, 9.311, 3.603], [8.25, 8.016, 5.18], [4.893, 6.153, 2.068], [2.618, 0.753, 1.807], [2.477, 1.454, 7.873], [5.232, 0.917, 7.214], [8.572, 1.037, 2.658], [8.728, 6.658, 0.268], [0.549, 7.945, 4.943], [1.556, 1.029, 4.992], [1.898, 7.654, 7.819], [1.227, 7.519, 0.996], [4.75, 5.098, 4.606], [6.415, 3.107, 1.536], [0.428, 10.018, 7.077], [4.406, 8.616, 8.725], [9.776, 8.689, 9.534], [7.257, 5.494, 2.815], [10.437, 5.472, 5.351], [1.715, 10.339, 10.001], [7.561, 8.553, 2.576], [7.989, 9.989, 7.607], [9.979, 1.068, 8.843], [0.89, 3.058, 9.678], [4.745, 0.187, 10.281], [1.833, 4.884, 0.741], [3.405, 3.892, 8.484], [6.157, 8.194, 0.118], [0.217, 5.995, 9.662], [3.55, 6.262, 9.978], [2.906, 6.644, 5.73], [4.992, 8.582, 3.274], [9.94, 7.334, 7.171], [6.119, 2.807, 4.151], [2.491, 6.688, 3.07], [10.633, 1.326, 0.736], [0.849, 2.588, 3.061], [7.229, 7.056, 8.336], [6.485, 10.501, 4.96], [9.907, 4.275, 1.393], [7.847, 2.556, 6.686], [3.491, 8.757, 0.959], [5.654, 0.228, 1.942]], "Sn": [[5.486, 4.268, 2.883], [9.258, 4.088, 6.244], [1.903, 4.855, 9.342], [3.606, 4.816, 6.559], [4.168, 6.963, 4.156], [9.145, 6.729, 8.901], [7.044, 6.899, 1.396], [2.735, 2.169, 3.597], [1.42, 9.764, 5.401], [3.872, 10.034, 2.555], [5.435, 6.88, 9.31], [10.203, 1.659, 4.281], [3.058, 6.609, 1.14], [10.559, 6.081, 0.956]], "Zn": [[9.067, 9.766, 2.853], [8.689, 4.239, 2.797], [0.746, 3.137, 1.121], [4.75, 1.875, 0.839], [7.203, 0.797, 6.899], [9.64, 3.068, 9.103], [0.737, 8.852, 8.653], [9.343, 9.238, 6.435], [6.697, 1.143, 3.397], [6.895, 6.721, 6.46]]}}, "run_times": ["melt and quench on the learned potential PET-MAD-S 1.6 (with VASP's single points, to correct its pressure), 6 runs (95 to 102 atoms): 2,751 to 4,341 s each on 16 vCPUs (AMD EPYC).", "r²SCAN+rVV10 relaxation in VASP, 6 runs (95 to 102 atoms): 633 to 3,524 s each on 16 vCPUs (AMD EPYC, Intel Xeon).", "r²SCAN response to a field in VASP, 4 runs (95 to 102 atoms): 1,655 to 3,378 s each on 16 vCPUs (AMD EPYC, Intel Xeon).", "r²SCAN+rVV10 force constants in VASP, 4 runs (95 to 102 atoms): 1,361 to 2,010 s each on 16 vCPUs (AMD EPYC).", "r²SCAN+rVV10 elastic constants in VASP, 6 runs (95 to 102 atoms): 2,126 to 4,164 s each on 16 vCPUs (AMD EPYC, Intel Xeon).", "HSE06 levels in VASP, 4 runs (95 to 102 atoms): 286 to 445 s each on 16 vCPUs (AMD EPYC, Intel Xeon).", "r²SCAN optical spectrum in VASP, 4 runs (95 to 102 atoms): 1,392 to 2,395 s each on 16 vCPUs (AMD EPYC, Intel Xeon)."]}